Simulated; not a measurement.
{"formula": "Pb2Ti4O9F2", "space_group": "C2/m", "property": "lattice thermal conductivity", "of": {"temperature_K": 600}, "method": {"name": "the phonons' Boltzmann equation with three-phonon, four-phonon and isotope scattering, and wave-like tunnelling between branches, on forces from r²SCAN", "program": "The DFT code, phono3py 4.13 and FourPhonon 1.3, with our own scripts for the force constants", "known_error": "In our tests near 300 K, some in PBEsol, crystals that were too anharmonic for this method or had imaginary modes came out at 0.3 to 4 times the measured value."}, "notes": ["The crystal is taken as perfectly ordered, and any mixing of its elements on one kind of site, as in a solid solution, would usually lower the conductivity, and greatly if their masses differ widely.", "Wavevectors q are in the reciprocal axes of the conventional cell.", "The vibrations are calculated without spin–orbit coupling, which can shift them with such heavy atoms.", "The remaining notes are on the crystal's structure and ground state.", "The gap in r²SCAN is typically 20 to 30% too narrow, by our tests."], "caution": "Some of these results are doubtful; see the notes after them.", "values": {"conductivity_W_per_m_K": null}, "structure": {"cell": {"a": 14.771, "b": 3.819, "c": 10.272, "beta": 133.09}, "sites": [["Pb", "4i", 0.4166, 0, 0.1605], ["Ti", "4i", 0.1214, 0, 0.5469], ["Ti", "4i", 0.16, 0, 0.2255], ["O", "2a", 0, 0, 0], ["O", "4i", 0.0617, 0, 0.6632], ["O", "4i", 0.1202, 0, 0.3527], ["O", "4i", 0.3021, 0, 0.758], ["O", "4i", 0.3517, 0, 0.4293], ["F", "4i", 0.2147, 0, 0.064]], "relaxed_in": "r²SCAN", "starting_structure": "a calculated one from the Materials Project"}, "ground_state": {"method": "r²SCAN", "program": "dft", "energy_above_hull_meV_per_atom": 0, "magnetic_order": "none"}, "notes_on_the_results": {"notes": ["The conductivity isn't settled, since at 600 K the calculated widths of its phonons are on average 12.0% of their frequencies, and we trust this perturbation theory only up to 8%. The fitted force constants give no imaginary phonon.", "The solution itself came to 1.65 W/(m K), as a mean over directions. That and the figures below may be far off, and count as no values. In our tests, crystals that were too anharmonic mostly came out at 0.4 to 0.9 times their measured conductivities, but CuI at 4 times. The force constants were fitted to the forces in 82 randomly displaced supercells, with Born charges found by perturbation theory with r²SCAN.", "By direction, the solution came to 1.42 W/(m K) along a, 2.08 along b and 1.45 along c.", "The heat capacity is 3.11 MJ/(m³ K). In displacements as large as classical thermal motion's, the cubic forces are 21% of the harmonic ones. The strongest bonds set that figure, which says little of a loosely held atom. Over all the modes, most of which carry little heat, the phonons' widths are on average 12.0% of their frequencies. Four-phonon collisions make 23% of the scattering of those that carry the heat.", "Half of the heat is carried by phonons below 189 cm⁻¹, and nine tenths below 572, in a spectrum that reaches 941. Half is carried by free paths of over 0.55 nm, in modes that hold 10% of the heat capacity. Half is carried by phonons that are faster than 2.2 km/s, and half by those that live longer than 0.23 ps. These medians follow whichever modes still carry the heat, so more scattering can raise them.", "By frequency, in steps of 100 cm⁻¹ from zero, the shares of the heat are 33, 19, 12, 17, 7, 3, 2 and 4%, with 3% above 800. By branch, counted from the lowest at each wavevector, the first 6 carry 10, 9, 4, 2, 3 and 3%, and the other 45 together 69%.", "These are the 8 modes with the largest shares of the heat on this mesh of 450 wavevectors, each with its number of equivalent wavevectors, its frequency, speed and lifetime, and their joint share: branch 1 at q = (0, 1/15, 0), ×2, 17 cm⁻¹, 2.8 km/s, 16 ps, 2.4%; branch 1 at q = (0, 0, 1/5), ×2, 25 cm⁻¹, 2.7 km/s, 7.3 ps, 1.8%; branch 2 at q = (1/3, 0, −1/5), ×2, 22 cm⁻¹, 2.7 km/s, 8.3 ps, 1.7%; branch 2 at q = (0, 1/15, 0), ×2, 21 cm⁻¹, 3.2 km/s, 6.8 ps, 1.4%; branch 2 at q = (0, 1/15, 1/5), ×4, 29 cm⁻¹, 2.1 km/s, 5.3 ps, 1.2%; branch 3 at q = (0, 1/15, 0), ×2, 35 cm⁻¹, 4.5 km/s, 2.9 ps, 1.2%; branch 2 at q = (1/3, 1/15, −1/5), ×4, 29 cm⁻¹, 2.3 km/s, 4.2 ps, 1.0%; branch 1 at q = (1/3, 1/15, −1/5), ×4, 26 cm⁻¹, 2.4 km/s, 3.2 ps, 0.9%. The modes nearest Γ also stand for the longer waves that the mesh misses, so their shares, and those of the lowest frequencies, depend on the mesh. The four-phonon rates are sampled at random, so the lifetime and share of a mode that is scattered mostly that way can be far off.", "It would be 13% higher without four-phonon scattering, the same with one isotope of each element, and the same by relaxation times, which treat every collision as resisting the flow. Tunnelling between modes gives 65% of it, or 1.1 W/(m K), which is left out of the shares of the heat above. Our own correction for the longest sound waves, which phono3py's mesh samples poorly, gives 2% of the conductivity. In grains of 100 nm, whose walls scatter every phonon, it is 1.63 W/(m K), or 99% as much. That includes 1.1 W/(m K) of tunnelling, which was calculated again with the walls' scattering added to the modes' widths. Of the heat in those grains, tunnelling aside, half is carried below 197 cm⁻¹ and nine tenths below 579, and the lowest three branches carry 21%. With tunnelling, the conductivity within such a grain is 1.41 W/(m K) along a, 2.05 along b and 1.44 along c. Tunnelling isn't calculated again for the mean values without four-phonon scattering and with one isotope of each element, but is held at 1.1 W/(m K).", "By the fitted force constants, the lowest optical mode at Γ is 41 cm⁻¹, moving the atoms mostly along b, with 99% of its kinetic energy on Pb; and the lowest mode of the waves that double the cell, at q = (0, 0, 1/2), is 29 cm⁻¹, moving the atoms mostly along b, with 98% of its kinetic energy on Pb. Under 40 cm⁻¹ the fit can be off by tens of cm⁻¹, and can hide a weak instability. A mode can be low because its atoms are heavy, so these shares needn't show which atom is held most loosely.", "At 600 K its phonons are strongly damped. Heat then also shifts their frequencies, which is left out, and can change the value by a third or more.", "A separate calculation of its harmonic spectrum, by frozen waves, found no imaginary mode at its own wavevectors."]}, "run_times": {"this_property": ["Drawing of randomly displaced supercells: 3 s on 4 vCPUs (AMD EPYC).", "r²SCAN single point, 38 runs: from 16 s (68 atoms, 4 k-points) to 32 s (51 atoms, 2×2×2 k-mesh) on 4 vCPUs (AMD EPYC), summing to 15 min.", "r²SCAN single point, 48 runs: from 10 s (51 atoms, 12 k-points) to 26 s (85 atoms, 2×2×2 k-mesh) on 16 vCPUs (AMD EPYC), summing to 12 min.", "r²SCAN DFPT permittivity and Born charges with their ground state (17 atoms, 48 k-points, further k-points of its own for the field's response): 19 s on 16 vCPUs (AMD EPYC).", "phono3py and FourPhonon, phonon Boltzmann transport with three-phonon scattering and randomly sampled four-phonon processes, after a fit of force constants to given forces (17 atoms, 450 three-phonon q-points): 6.2 min on 16 vCPUs (AMD EPYC).", "Together these used 6.0 vCPU-hours."]}}